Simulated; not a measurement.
{"formula": "SrAu2SiTe4", "space_group": "I222", "property": "Pockels effect", "method": {"name": "r²SCAN perturbation theory for χ⁽²⁾, the Raman tensors and the Born charges, and r²SCAN+rVV10 finite displacements for the vibrations at Γ, in a clamped cell at 0 K and at low optical frequency", "program": "The DFT code, with our own scripts for combining those by Veithen, Gonze and Ghosez's formula", "known_error": "The error of these figures isn't known, since our tests against measurement counted no such run."}, "notes": ["The values leave out spin–orbit coupling.", "The remaining notes are on the crystal's structure and ground state.", "The ground state's two gaps alone don't show whether spin–orbit coupling has inverted the bands.", "Without spin–orbit coupling, a narrow gap in r²SCAN+rVV10 of a compound of Sb, Te, Hg or Tl can be too wide as well as too narrow."], "caution": "Some of these results are doubtful; see the notes after them.", "structure": {"cell": {"a": 7.181, "b": 8.289, "c": 8.372}, "sites": [["Sr", "2a", 0, 0, 0], ["Au", "4h", 0.5, 0.3236, 0], ["Si", "2d", 0, 0.5, 0], ["Te", "8k", 0.2019, 0.3261, 0.1796]], "relaxed_in": "r²SCAN+rVV10", "starting_structure": "a calculated one from the Alexandria database"}, "values": {"largest_r_pm_per_V": null, "largest_n3r_pm_per_V": null, "largest_n3r_over_the_permittivity_along_the_field_pm_per_V": null}, "ground_state": {"method": "r²SCAN+rVV10", "program": "dft", "energy_above_hull_meV_per_atom": 60, "magnetic_order": "none"}, "notes_on_the_results": {"notes": ["This run failed a check, so its figures are only in these notes, as calculated, and aren't given as values. In r²SCAN+rVV10 the gap is only 0.20 eV, under our limit of 0.3 eV, below which a response of third order may be far off. In r²SCAN+rVV10 the least direct gap is only 0.20 eV, under our limit of 0.7 eV, below which a response of third order depends strongly on the gap, and may not be converged. In r²SCAN+rVV10 the least direct gap is only 0.20 eV, under our limit of 0.3 eV, below which the response to a field may not be converged. A polar vibration, at 9 cm⁻¹, is too near zero to tell whether the crystal would distort, since for such a vibration a real frequency under 20 cm⁻¹ can't be told from an imaginary one. That vibration's kinetic energy is 35% Te, 34% Sr and 30% Au. The polar vibrations' springs are so weak, above all that of the one at 9 cm⁻¹, that an error of 0.06 eV/Å² in the force constants could change the result by more than a quarter.", "The electrons' response keeps r²SCAN's own gap, which is about 0.2 eV on its k-mesh, though a mesh can miss the band edges. The cell is clamped, as above its acoustic resonances, so the part that a piezoelectric strain adds is left out.", "r in pm/V, with its electrons' and its ions' parts in brackets, and x, y and z along a, b and c: r₆₃ = −15.4 (+3.15, −18.5), r₄₁ = +8.80 (+3.81, +4.98), r₅₂ = +2.96 (+2.64, +0.32), and symmetry gives the rest.", "The largest coefficient for any polarisation of the light and direction of the field is 15.4 pm/V, for light polarised at θ = 90° from z and φ = 45° from x, and a field along c. The clamped permittivity along that field is 40.5.", "Of that coefficient, taken as positive, the electrons give −3.15 pm/V and the ions +18.5. The ions' largest part comes from the vibration at 9 cm⁻¹ (+21.0 pm/V, with its kinetic energy 35% on Te, 34% on Sr and 30% on Au). With the force constants stiffer by an assumed error of 0.06 eV/Å², the largest r would be about 2.13 pm/V. With them as much softer, it could change far more.", "The electrons' refractive index n at low frequency is 3.312 for light polarised along a, 2.756 along b and 3.009 along c. A field E changes the refractive index n by −n³rE/2.", "The product n³r reaches 429 pm/V, for about the same light and field as r.", "The ratio of n³r to the clamped permittivity along the field reaches 14.1 pm/V, for light polarised at θ = 62° from z and φ = 38° from x, and a field at θ = 69° from z and φ = −118° from x. There n is 3.051, the clamped permittivity is 15.6, and r is 7.73 pm/V, of which the electrons give +1.41 pm/V and the ions +6.32. The ions' largest parts come from the vibrations at 9 cm⁻¹ (+5.72 pm/V, with its kinetic energy 35% on Te, 34% on Sr and 30% on Au) and 25 cm⁻¹ (+1.21 pm/V, with 47% on Sr, 42% on Te and 11% on Au). With the force constants stiffer by an assumed error of 0.06 eV/Å², the r in the largest n³r over the permittivity would be about 3.90 pm/V. With them as much softer, it could change far more."]}, "run_times": {"this_property": ["r²SCAN DFPT Raman tensors and χ⁽²⁾ with their ground state (8 atoms, 4×4×4 k-mesh, 7×7×7 k-mesh for the density and further k-points of its own for the field's response): 18 min on 16 vCPUs (Intel Xeon).", "r²SCAN+rVV10 finite-difference Γ-point phonons with their ground state, 2 runs (8 atoms): 78 s (192 k-points) and 11 min (9×9×9 k-mesh) on 16 vCPUs.", "r²SCAN DFPT permittivity and Born charges with their ground state (8 atoms, 192 k-points, further k-points of its own for the field's response): 56 s on 16 vCPUs (AMD EPYC).", "Together these used 8.4 vCPU-hours."]}}